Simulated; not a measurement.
{"series": "Films of melt-quenched TaN between two crystals of Al-terminated CuAl2(110)", "what_changes": "the film's thickness", "about": "These values are gathered from the members' own records, and the series may have further members that aren't given here. A pair of members is compared in the methods that have both. The methods disagree on it if two put it in opposite orders, each by more than any stated margin, and it's otherwise too close to tell if one is within that margin. Signs are counted likewise. A percentage is null where the mean size is within the margin. Agreement between methods doesn't show that they're right.", "quantities": [{"quantity": "the specific resistance at 300 K, in fΩ m²", "methods_and_checks": ["Landauer transmission at zero bias between perfect leads, by plane-wave DFT, with every method on one structure. The value is 1/G − (1/G₁ + 1/G₂)/2, where G₁ and G₂ are the ballistic conductances of the two leads alone. Each quenched film is another random sample. In our first ten, a film's three samples spanned a median 19% in resistance, and 5% (but up to 42%) in rigid work. So a difference of that size between members may be chance, however well the methods agree on it. This method missed its lab check. On sharp joins of 27 pairs of elemental metals, the main method differed from the resistances measured in cold, mostly sputtered multilayers by a factor of 1.8 on average, with 16 too high, and several off by over threefold. A magnet counted by a quarter of the sum of its two spins' resistances. Without the 4 pairs that mix most in those samples the mean factor was 1.6. Where two pairs' measurements differ by over 75%, it ordered them rightly 83% of the time. Through a layer of h-BN it was many orders of magnitude under the one measurement, whose transferred sheet may not have been in clean contact. We found no usable measurement for a conducting liner, a residue or a compound's join."], "members": [{"member": "about 5 Å of melt-quenched TaN", "note": "The film is disordered, apart from any layering: in its most ordered slice of 16 heavy atoms, the strongest Bragg peak off the normal has 0.70 of a lattice's amplitude, against 0.62 for random places. Of its 17 N atoms, the lower lead bonds to 3 and the upper to 6. So its formula is only what was put in, and its own metal has less N to itself than in bulk TaN. Other samples, in r²SCAN: 3.44 (0.16 J/m² higher) and 3.97 (0.20 J/m² higher).", "r²SCAN": 3.19, "PBEsol": 2.89, "LAK": 3.37}, {"member": "about 10 Å of melt-quenched TaN", "note": "The film is disordered, apart from any layering: in its most ordered slice of 16 heavy atoms, the strongest Bragg peak off the normal has 0.83 of a lattice's amplitude, against 0.70 for random places. Of its 34 N atoms, the lower lead bonds to 2 and the upper to 2. Other samples, in r²SCAN: 5.71 (0.05 J/m² higher) and 5.21 (0.07 J/m² higher).", "r²SCAN": 4.9, "PBEsol": 4.48, "LAK": 5.14}], "agreement": {"margin": 0.02, "all methods": {"on_each_member's_sign": {"agree": 2, "disagree": 0}, "on_each_pair's_order": {"agree": 1, "disagree": 0}}, "PBEsol against r²SCAN": {"on_each_member's_sign": {"agree": 2, "disagree": 0}, "on_each_pair's_order": {"agree": 1, "disagree": 0}, "mean_difference": -0.36, "mean_absolute_difference_as_percent_of_the_mean_size": 8.9, "mean_absolute_difference_in_changes_between_members_as_percent_of_their_mean_size": 7.0}, "LAK against r²SCAN": {"on_each_member's_sign": {"agree": 2, "disagree": 0}, "on_each_pair's_order": {"agree": 1, "disagree": 0}, "mean_difference": 0.21, "mean_absolute_difference_as_percent_of_the_mean_size": 5.2, "mean_absolute_difference_in_changes_between_members_as_percent_of_their_mean_size": 3.5}}}, {"quantity": "the least rigid work of separation that was found, in J/m²", "methods_and_checks": ["Plane-wave DFT, at 0 K, with the other methods as single points. Each quenched film is another random sample. In our first ten, a film's three samples spanned a median 19% in resistance, and 5% (but up to 42%) in rigid work. So a difference of that size between members may be chance, however well the methods agree on it. The stack is parted at the weakest rigid cut that was found, which may run through the film, along one of its faces or just inside a lead. The rigid work of separation leaves each half's atoms as they were. Works of adhesion missed our lab check, on 12 similar pairs, nearly all with Cu. Clean cells at 0 K differed from the measurements, most of which were made hot, by 99% of their size on average (10 too high)."], "members": [{"member": "about 5 Å of melt-quenched TaN", "note": "The film is disordered, apart from any layering: in its most ordered slice of 16 heavy atoms, the strongest Bragg peak off the normal has 0.70 of a lattice's amplitude, against 0.62 for random places. Of its 17 N atoms, the lower lead bonds to 3 and the upper to 6. So its formula is only what was put in, and its own metal has less N to itself than in bulk TaN. The cut leaves the film whole, and tears 8 Al + 8 Cu from the lower lead. Other samples, in r²SCAN: 2.38 and 2.49.", "r²SCAN": 2.47, "PBEsol": 2.64, "RPBE": 2.01}, {"member": "about 10 Å of melt-quenched TaN", "note": "The film is disordered, apart from any layering: in its most ordered slice of 16 heavy atoms, the strongest Bragg peak off the normal has 0.83 of a lattice's amplitude, against 0.70 for random places. Of its 34 N atoms, the lower lead bonds to 2 and the upper to 2. The cut leaves the film whole, and tears 8 Al + 8 Cu from the lower lead. Other samples, in r²SCAN: 2.47 and 2.40.", "r²SCAN": 2.49, "PBEsol": 2.65, "RPBE": 2.04}], "agreement": {"margin": 0.05, "all methods": {"on_each_member's_sign": {"agree": 2, "disagree": 0}, "on_each_pair's_order": {"agree": 0, "disagree": 0, "too_close_to_tell": 1}}, "PBEsol against r²SCAN": {"on_each_member's_sign": {"agree": 2, "disagree": 0}, "on_each_pair's_order": {"agree": 0, "disagree": 0, "too_close_to_tell": 1}, "mean_difference": 0.165, "mean_absolute_difference_as_percent_of_the_mean_size": 6.7, "mean_absolute_difference_in_changes_between_members_as_percent_of_their_mean_size": null}, "RPBE against r²SCAN": {"on_each_member's_sign": {"agree": 2, "disagree": 0}, "on_each_pair's_order": {"agree": 0, "disagree": 0, "too_close_to_tell": 1}, "mean_difference": -0.455, "mean_absolute_difference_as_percent_of_the_mean_size": 18.3, "mean_absolute_difference_in_changes_between_members_as_percent_of_their_mean_size": null}}}]}